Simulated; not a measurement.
{"formula": "BiOF", "space_group": "Pnma", "property": "electric field gradients and quadrupole couplings", "method": {"name": "r²SCAN+rVV10", "program": "dft", "known_error": "In our tests on 74 crystals, 83 quadrupole couplings of various elements lay typically 10% from the measured ones, and within 25% four times in five, though small ones can be far off."}, "notes": ["The gradients are for atoms at rest. Vzz is the tensor's principal value of largest size. A coupling is the size of eQVzz/h, for the isotope's tabulated quadrupole moment Q (Stone, IAEA, INDC(NDS)-0833, 2021, and for Bi arXiv:2503.19488). The gradients are calculated with harder PAW data than usual, which can change the gradients at elements other than Bi by about a tenth.", "Spin–orbit coupling is left out, which can move the gradients at and beside Bi. In our tests it moved some heavy elements' by next to nothing, and Bi's in Bi₂Se₃ by over half.", "The remaining notes are on the crystal's structure and ground state.", "Without spin–orbit coupling, a wide gap in r²SCAN+rVV10 of an oxide of Bi is typically within about 10% of the measured edge of absorption.", "With spin–orbit coupling a gap in r²SCAN+rVV10 is usually too narrow, so it needn't be nearer the real one than the gap without."], "caution": "Some of these results are doubtful; see the notes after them.", "values": {"sites": {"Bi": {"Vzz_1e21_V_per_m2": 39.0, "asymmetry": 0.84, "Vzz_axis": "towards a neighbouring F", "isotope": "209Bi", "quadrupole_coupling_size_MHz": 398, "highest_NQR_line_MHz": 62.4}, "O": {"Vzz_1e21_V_per_m2": -4.08, "asymmetry": 0.03, "isotope": "17O", "quadrupole_coupling_size_MHz": 2.53, "highest_NQR_line_MHz": 0.758}, "F": {"Vzz_1e21_V_per_m2": 2.3, "asymmetry": 0.51}}}, "structure": {"cell": {"a": 6.227, "b": 3.742, "c": 7.329}, "sites": [["Bi", "4c", 0.2194, 0.25, 0.0888], ["O", "4c", 0.3626, 0.25, 0.4353], ["F", "4c", 0.4519, 0.25, 0.8328]], "relaxed_in": "r²SCAN+rVV10", "starting_structure": "a calculated one from the Materials Project"}, "ground_state": {"method": "r²SCAN+rVV10", "program": "dft", "energy_above_hull_meV_per_atom": 14, "magnetic_order": "none"}, "notes_on_the_results": {"notes": ["By Löwdin's projections, Bi's p orbital along the axis of Vzz holds 0.45 electrons, and the two across it 0.55 each on average. These counts move charge from anions to cations, so they compare only between sites with like neighbours, and to about 0.03 electron. In our tests an imbalance of under 0.2 electron followed the gradient poorly.", "Where the asymmetry is near 1, Vzz's sign and axis say little.", "The remaining notes are on the crystal's structure and ground state.", "The crystal lies 14 meV per atom above another structure of this formula, a measured one (COD 1008842) in space group P4/nmm."]}, "run_times": {"this_property": ["r²SCAN+rVV10 single point with electric field gradients (12 atoms, 224 k-points, 800 eV cutoff): 41 s on 4 vCPUs (AMD EPYC).", "r²SCAN+rVV10 single point (12 atoms, 224 k-points): 18 s on 4 vCPUs (AMD EPYC).", "Together these used 3.9 vCPU-minutes."]}}